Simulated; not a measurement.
{"series": "WO2Cl2* → WOCl2* + O*, on the clean faces of conductors", "what_changes": "the face", "about": "These values are gathered from the members' own records, and the series may have further members that aren't given here. A pair of members is compared in the methods that have both. The methods disagree on it if two put it in opposite orders, each by more than any stated margin, and it's otherwise too close to tell if one is within that margin. Signs are counted likewise. A percentage is null where the mean size is within the margin. Agreement between methods doesn't show that they're right.", "quantities": [{"quantity": "the reaction's energy, in eV", "methods_and_checks": ["Plane-wave PAW DFT. rev-vdW-DF2 made the structures and vibrations, from starts that learned potentials proposed, and r²SCAN+rVV10, optB88-vdW and RPBE are single points on those structures. optB88-vdW is close kin to rev-vdW-DF2, so their agreement shows little, and RPBE has no dispersion, so it binds large fragments too weakly. A star marks what is adsorbed. Each fragment is alone in its cell on a clean face, where a film that grows is crowded and rough. Energies are electronic, with no zero-point energy unless they say so. Against 9 binding energies of H, O and small molecules on Ru, Rh and Ir, derived from measurements, the mean absolute error was 0.33 eV (29% of the mean size) in rev-vdW-DF2, 0.49 (43%) in r²SCAN+rVV10, 0.33 (29%) in optB88-vdW and 0.29 (25%) in RPBE. In rev-vdW-DF2, all of them were too strong. RPBE's error is mostly that of NH₃ and two alkanes, which it binds too weakly or not at all. In rev-vdW-DF2, 7 differences between them of over 0.2 eV (0.61 on average) were 25% off, and 100% had the right sign. So rev-vdW-DF2 missed our pass mark (0.2 eV and 25%, with differences under 50% off and 85% right in sign). Trends between faces are barely tested. No measured case had a halogen, a precursor or a large ligand, or was on Mo or a compound. In all 26 whole reactions that were checked against tabulated enthalpies (of metal halides, carbonyls and RuO₄), all four methods put the way from the gaseous precursor to the film too far uphill, by a mean 1.6 to 1.9 eV a molecule (47% to 57% of the mean size). Their spread doesn't show this error, and how it's shared among the steps is unknown."], "members": [{"member": "W(110)", "note": "WO2Cl2* has a pose 0.30 eV lower in rev-vdW-DF2 that counts as broken, though its W–Cl distance is only 3.27 Å, so its energy depends on where a bond is taken to end.", "rev-vdW-DF2": -0.67, "r²SCAN+rVV10": -0.8, "optB88-vdW": -0.61, "RPBE": -0.83}, {"member": "tetragonal WSi₂(112)", "note": "O* moves distant atoms of the slab by up to 0.49 Å, so its energy may include a change of the face itself.", "rev-vdW-DF2": 0.21, "r²SCAN+rVV10": -0.05, "optB88-vdW": 0.29, "RPBE": 0.36}], "agreement": {"margin": 0.05, "all methods but RPBE": {"on_each_member's_sign": {"agree": 1, "disagree": 0, "too_close_to_tell": 1}, "on_each_pair's_order": {"agree": 1, "disagree": 0}}, "all methods": {"on_each_member's_sign": {"agree": 1, "disagree": 0, "too_close_to_tell": 1}, "on_each_pair's_order": {"agree": 1, "disagree": 0}}, "r²SCAN+rVV10 against rev-vdW-DF2": {"on_each_member's_sign": {"agree": 1, "disagree": 0, "too_close_to_tell": 1}, "on_each_pair's_order": {"agree": 1, "disagree": 0}, "mean_difference": -0.195, "mean_absolute_difference_as_percent_of_the_mean_size": 44.3, "mean_absolute_difference_in_changes_between_members_as_percent_of_their_mean_size": 14.8}, "optB88-vdW against rev-vdW-DF2": {"on_each_member's_sign": {"agree": 2, "disagree": 0}, "on_each_pair's_order": {"agree": 1, "disagree": 0}, "mean_difference": 0.07, "mean_absolute_difference_as_percent_of_the_mean_size": 15.9, "mean_absolute_difference_in_changes_between_members_as_percent_of_their_mean_size": 2.3}, "RPBE against rev-vdW-DF2": {"on_each_member's_sign": {"agree": 2, "disagree": 0}, "on_each_pair's_order": {"agree": 1, "disagree": 0}, "mean_difference": -0.005, "mean_absolute_difference_as_percent_of_the_mean_size": 35.2, "mean_absolute_difference_in_changes_between_members_as_percent_of_their_mean_size": 35.2}}}, {"quantity": "the barrier, as the rise from the reactants to the highest of them, the top and the products, in eV", "methods_and_checks": ["Plane-wave PAW DFT. rev-vdW-DF2 made the structures and vibrations, from starts that learned potentials proposed, and r²SCAN+rVV10, optB88-vdW and RPBE are single points on those structures. optB88-vdW is close kin to rev-vdW-DF2, so their agreement shows little, and RPBE has no dispersion, so it binds large fragments too weakly. A star marks what is adsorbed. Each fragment is alone in its cell on a clean face, where a film that grows is crowded and rough. Energies are electronic, with no zero-point energy unless they say so. Against 15 barriers of small molecules on Ru, Rh, Ir and NiAl, derived from measurements (three are those of functionals that match molecular beams, one of them RPBE), the mean absolute error was 0.41 eV (46% of the mean size) in rev-vdW-DF2, 0.50 (55%) in r²SCAN+rVV10, 0.35 (39%) in optB88-vdW and 0.16 (18%) in RPBE. On average rev-vdW-DF2 put the 7 from the gas 0.56 eV (77%) too low, the 5 splittings on the surface 0.29 eV (31%) too low and the 3 recombinations 0.28 eV (22%) too high. In rev-vdW-DF2, 29 differences between them of over 0.2 eV (0.87 on average) were 58% off, and 86% had the right sign. So rev-vdW-DF2 missed our pass mark (0.2 eV and 25%, with differences under 50% off and 85% right in sign). RPBE met it. Trends between faces are barely tested. No measured case had a halogen, a precursor or a large ligand, or was on Mo or a silicide. In all 26 whole reactions that were checked against tabulated enthalpies (of metal halides, carbonyls and RuO₄), all four methods put the way from the gaseous precursor to the film too far uphill, by a mean 1.6 to 1.9 eV a molecule (47% to 57% of the mean size). Their spread doesn't show this error, and how it's shared among the steps is unknown."], "members": [{"member": "W(110)", "note": "Further bonds part past its top. WO2Cl2* has a pose 0.30 eV lower in rev-vdW-DF2 that counts as broken, though its W–Cl distance is only 3.27 Å, so its energy depends on where a bond is taken to end. On a rigid slab the saddle has no imaginary mode, so its lowest one is left out of the rates. On PET-MAD the molecule broke as it landed in 41 of 112 tries, so it probably also has a faster way to split than this one.", "rev-vdW-DF2": 0.28, "r²SCAN+rVV10": 0.24, "optB88-vdW": 0.29, "RPBE": 0.14}, {"member": "tetragonal WSi₂(112)", "note": "O* moves distant atoms of the slab by up to 0.49 Å, so its energy may include a change of the face itself. On PET-MAD the molecule broke as it landed in 13 of 112 tries, so it probably also has a faster way to split than this one.", "rev-vdW-DF2": 1.09, "r²SCAN+rVV10": 1.17, "optB88-vdW": 1.03, "RPBE": 1.17}], "agreement": {"margin": 0.05, "all methods but RPBE": {"on_each_member's_sign": {"agree": 2, "disagree": 0}, "on_each_pair's_order": {"agree": 1, "disagree": 0}}, "all methods": {"on_each_member's_sign": {"agree": 2, "disagree": 0}, "on_each_pair's_order": {"agree": 1, "disagree": 0}}, "r²SCAN+rVV10 against rev-vdW-DF2": {"on_each_member's_sign": {"agree": 2, "disagree": 0}, "on_each_pair's_order": {"agree": 1, "disagree": 0}, "mean_difference": 0.02, "mean_absolute_difference_as_percent_of_the_mean_size": 8.8, "mean_absolute_difference_in_changes_between_members_as_percent_of_their_mean_size": 14.8}, "optB88-vdW against rev-vdW-DF2": {"on_each_member's_sign": {"agree": 2, "disagree": 0}, "on_each_pair's_order": {"agree": 1, "disagree": 0}, "mean_difference": -0.025, "mean_absolute_difference_as_percent_of_the_mean_size": 5.1, "mean_absolute_difference_in_changes_between_members_as_percent_of_their_mean_size": 8.6}, "RPBE against rev-vdW-DF2": {"on_each_member's_sign": {"agree": 2, "disagree": 0}, "on_each_pair's_order": {"agree": 1, "disagree": 0}, "mean_difference": -0.03, "mean_absolute_difference_as_percent_of_the_mean_size": 16.1, "mean_absolute_difference_in_changes_between_members_as_percent_of_their_mean_size": 27.2}}}]}